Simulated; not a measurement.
{"formula": "CrFe3", "space_group": "Pm-3n", "property": "band gap", "method": {"name": "HSE06, without phonons or spin–orbit coupling", "program": "dft", "known_error": "In our tests HSE06 closed several narrow gaps, of up to 0.3 eV, and an optical one of 0.75 eV. A zero can also be false where the real crystal has a lower symmetry."}, "notes": ["The remaining notes are on the crystal's structure and ground state.", "r²SCAN puts the magnetic metals Cr, Fe and Co too low in energy beside many of their compounds, so one that has been made can seem unstable, most of all where that element is among its competing phases.", "r²SCAN can give a metal moments that are too large, or that the real one lacks, and can choose the wrong order."], "values": {"band_gap_eV": 0.0}, "structure": {"cell": {"a": 4.599}, "sites": [["Cr", "2a", 0, 0, 0], ["Fe", "6c", 0.25, 0, 0.5]], "relaxed_in": "r²SCAN", "starting_structure": "a calculated one from the Alexandria database"}, "ground_state": {"method": "r²SCAN", "program": "dft", "energy_above_hull_meV_per_atom": 100, "band_gap_eV": 0.0, "magnetic_order": "ferrimagnetic"}, "notes_on_the_results": {"notes": ["Neither spin has a gap at the Fermi level in HSE06."]}, "run_times": {"this_property": ["HSE06 single point with band energies (8 atoms, 128 k-points, bands at 5 k-points, spin-polarised): 33 s on 16 vCPUs (AMD EPYC).", "HSE06 single point (8 atoms, 128 k-points, spin-polarised): 31 s on 16 vCPUs (Intel Xeon).", "Together these used 17 vCPU-minutes."]}}